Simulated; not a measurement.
{"material": "amorphous Sc₀.₈Er₀.₂O₁.₅ on Si", "family": "amorphous insulators on silicon, germanium and other cubic channels", "design": {"channel": "Si", "host": "Sc", "guest": "Er", "share": 0.2, "nitrogen": 0}, "what": "one periodic stack of amorphous Sc₀.₈Er₀.₂O₁.₅ and Si(001), with two interfaces", "formula": "Er9Sc37O85Si88", "method": "A stack is periodic, with two abrupt interfaces on Si(001), and has no native oxide, interlayer, hydrogen or fixed charge. The insulator has just enough extra anions to take the electrons of the faces' cut bonds. The insulator was melted and quenched between the faces by the learned potential PET-MAD, with every mass set to 25 u, under restraints that keep the channel whole, its back bonds free of anions, the anions apart and the film unpolarised. Then r²SCAN relaxed it for up to about eight steps at one k-point, with the channel's inner planes held, and lined up the two sides by the potentials at their atoms. The insulator's edges are medians over 6 cells of the glass alone, which PET-MAD quenched and r²SCAN relaxed. They are from PBE0 with 1/ε∞ of exact exchange, in one snapshot of PET-MAD's zero-point and 300 K vibrations. The channel's edges are HSE06's at r²SCAN's lattice, with the valence edge raised as spin–orbit coupling raises r²SCAN's. The code is our DFT code, but for the channel's lattice and spin–orbit shift and the glass's ε∞, which are VASP's.", "check_against_measurements": {"summary": "This method failed its check, against internal photoemission from one group on 12 channels and photoemission from seven groups on silicon. Between channels, a change in the insulator's conduction edge over the channel's valence edge was 0.68 eV off (root mean square), where 0.5 was allowed and predicting no change gives 0.70. A change of insulator was 0.69 eV off for electrons, against 0.64, and 0.87 for holes, against 0.92. Without silica, both were about twice as far off as predicting no change. Against internal photoemission, the conduction edges of insulators other than silica lay 0.5 eV too low on silicon, on average, and 0.5 eV too high on germanium. Barriers for holes were 0.7 eV too high on average, and Al₂O₃'s and HfO₂'s on silicon 0.9 to 2.3 eV too high. Nine of the alloy channels weren't compared, SiGe among them. The channel's gap, which the barrier for electrons subtracts, is unchecked, as are the density, the permittivity and the bonds.", "properties": {}}, "known_limit": "Where our DFT code holds a lanthanide's 4f shell in the core, it uses pslibrary's PAW files with an added f projector. That projector was set by agreement with VASP, so a repeat in VASP isn't wholly independent.", "caveats": ["The potential feels no long-range field, and it sets where the ions near the interface end up, and so the interface's dipole. Melting eight pairs again in r²SCAN moved their mean barriers by up to 0.7 eV, and the standard errors leave that out.", "A stack has a gap if r²SCAN gives it over 0.3 eV at its one k-point. The others are averaged in, and the mean is unsound if they are the majority.", "The learned potential treated Er as Y. DFT has Er with its 4f shell in the core, so the edges leave out any 4f levels.", "By our own rule, a cell is partly crystallised if its cations' strongest Bragg peak is over half a perfect crystal's. Glassy ones have 0.15 to 0.4 of it, and some lie between.", "The hybrid's gaps of these glasses can miss those of real films by about 2 eV either way. Silica's is 9.9 eV against a measured 8.9 (Afanas'ev and Stesmans, 2000)."], "against_photoemission": "This very pair wasn't compared. In the check's Sc₂O₃ on Si, the insulator's conduction edge over the channel's valence edge is 0.33 eV below one group's measured value, and the barrier for holes is 0.51 eV above what follows from that group's gap of the insulator. This design may miss by another amount.", "this_stack": {"electron_barrier_ev": 1.382, "hole_barrier_ev": 3.458, "r2scan_gap_at_one_k_point_ev": 1.229}, "mean_of_all_stacks": {"electron_barrier_ev": 1.636, "hole_barrier_ev": 3.205, "percent_with_a_gap": 100.0}, "partly_crystallised": false, "strongest_bragg_peak_of_the_cations": 0.433, "mean_atom_of_the_channel_faces": {"bonds_to_insulator_anions": 2.0, "bonds_to_insulator_cations": 0.0, "bonds_along_the_face": 0.0, "share_with_under_four_bonds": 0.0}, "largest_force_left_ev_angstrom": 0.078, "quench_ps": 13.8, "structure_from_learned_potential": {"lattice_angstrom": [[10.88, 0.0, 0.0], [0.0, 10.88, 0.0], [0.0, 0.0, 30.478]], "sites_fractional": [["Si", 0.0265, 0.021, 0.4428], ["Si", 0.2294, 0.2312, 0.4568], ["Si", 0.9836, 0.4725, 0.4487], ["Si", 0.2592, 0.768, 0.447], ["Si", 0.4728, 0.9713, 0.4492], ["Si", 0.7712, 0.2664, 0.4461], ["Si", 0.5137, 0.5148, 0.443], ["Si", 0.7141, 0.7284, 0.4436], ["Si", 0.1294, 0.3694, 0.4054], ["Si", 0.3723, 0.1267, 0.4076], ["Si", 0.1295, 0.8773, 0.3986], ["Si", 0.3681, 0.625, 0.4024], ["Si", 0.6254, 0.371, 0.4016], ["Si", 0.876, 0.1244, 0.4014], ["Si", 0.6147, 0.8744, 0.4008], ["Si", 0.8742, 0.6225, 0.4025], ["Si", 0.0019, 0.2506, 0.3576], ["Si", 0.2548, 0.006, 0.357], ["Si", 0.9986, 0.7498, 0.3573], ["Si", 0.2473, 0.497, 0.3584], ["Si", 0.4968, 0.2465, 0.359], ["Si", 0.7486, 0.9981, 0.358], ["Si", 0.4945, 0.747, 0.3563], ["Si", 0.7488, 0.4978, 0.357], ["Si", 0.125, 0.125, 0.3123], ["Si", 0.375, 0.375, 0.3123], ["Si", 0.125, 0.625, 0.3123], ["Si", 0.375, 0.875, 0.3123], ["Si", 0.625, 0.125, 0.3123], ["Si", 0.875, 0.375, 0.3123], ["Si", 0.625, 0.625, 0.3123], ["Si", 0.875, 0.875, 0.3123], ["Si", 0.0, 0.0, 0.2677], ["Si", 0.25, 0.25, 0.2677], ["Si", 0.0, 0.5, 0.2677], ["Si", 0.25, 0.75, 0.2677], ["Si", 0.5, 0.0, 0.2677], ["Si", 0.75, 0.25, 0.2677], ["Si", 0.5, 0.5, 0.2677], ["Si", 0.75, 0.75, 0.2677], ["Si", 0.125, 0.375, 0.2231], ["Si", 0.375, 0.125, 0.2231], ["Si", 0.125, 0.875, 0.2231], ["Si", 0.375, 0.625, 0.2231], ["Si", 0.625, 0.375, 0.2231], ["Si", 0.875, 0.125, 0.2231], ["Si", 0.625, 0.875, 0.2231], ["Si", 0.875, 0.625, 0.2231], ["Si", 0.0, 0.25, 0.1785], ["Si", 0.25, 0.0, 0.1785], ["Si", 0.0, 0.75, 0.1785], ["Si", 0.25, 0.5, 0.1785], ["Si", 0.5, 0.25, 0.1785], ["Si", 0.75, 0.0, 0.1785], ["Si", 0.5, 0.75, 0.1785], ["Si", 0.75, 0.5, 0.1785], ["Si", 0.125, 0.125, 0.1339], ["Si", 0.375, 0.375, 0.1339], ["Si", 0.125, 0.625, 0.1339], ["Si", 0.375, 0.875, 0.1339], ["Si", 0.625, 0.125, 0.1339], ["Si", 0.875, 0.375, 0.1339], ["Si", 0.625, 0.625, 0.1339], ["Si", 0.875, 0.875, 0.1339], ["Si", 0.007, 0.9951, 0.0888], ["Si", 0.2502, 0.2504, 0.0861], ["Si", 0.0018, 0.4996, 0.0861], ["Si", 0.2526, 0.75, 0.0861], ["Si", 0.4996, 0.0013, 0.0871], ["Si", 0.7503, 0.2516, 0.0875], ["Si", 0.5038, 0.4994, 0.088], ["Si", 0.7521, 0.7501, 0.0899], ["Si", 0.1233, 0.372, 0.0384], ["Si", 0.3841, 0.1311, 0.0389], ["Si", 0.1322, 0.8771, 0.0391], ["Si", 0.3847, 0.6272, 0.0417], ["Si", 0.6335, 0.3826, 0.0405], ["Si", 0.8827, 0.1239, 0.0465], ["Si", 0.6287, 0.8724, 0.0444], ["Si", 0.8807, 0.6372, 0.0431], ["Si", 0.0148, 0.2143, 0.9942], ["Si", 0.2387, 0.0232, 0.9931], ["Si", 0.9802, 0.7803, 0.9936], ["Si", 0.2765, 0.4837, 0.9987], ["Si", 0.4928, 0.285, 0.9918], ["Si", 0.7745, 0.9847, 0.0036], ["Si", 0.5333, 0.7306, 0.9949], ["Si", 0.745, 0.5306, 0.9976], ["O", 0.081, 0.4267, 0.8824], ["O", 0.7384, 0.4367, 0.5517], ["O", 0.9315, 0.138, 0.8423], ["Sc", 0.7389, 0.054, 0.6226], ["Sc", 0.0791, 0.7754, 0.7332], ["Er", 0.7958, 0.7941, 0.8056], ["Sc", 0.7579, 0.5172, 0.8256], ["O", 0.4276, 0.2861, 0.6722], ["O", 0.2233, 0.1077, 0.8259], ["O", 0.9378, 0.6749, 0.6925], ["Sc", 0.2454, 0.5296, 0.7491], ["Er", 0.5166, 0.0205, 0.9427], ["O", 0.6806, 0.1501, 0.8532], ["Er", 0.9595, 0.8308, 0.63], ["O", 0.9018, 0.4216, 0.6947], ["O", 0.4461, 0.0994, 0.883], ["O", 0.613, 0.9138, 0.5922], ["Sc", 0.0023, 0.0384, 0.5465], ["Er", 0.5085, 0.296, 0.7488], ["O", 0.268, 0.0797, 0.6808], ["O", 0.0992, 0.6746, 0.6197], ["O", 0.6365, 0.1196, 0.679], ["O", 0.218, 0.6599, 0.6971], ["O", 0.4723, 0.1835, 0.8065], ["O", 0.8412, 0.1886, 0.7452], ["Sc", 0.268, 0.0547, 0.7509], ["O", 0.8191, 0.2306, 0.6264], ["O", 0.7988, 0.3745, 0.8696], ["O", 0.2305, 0.5466, 0.9542], ["O", 0.3791, 0.3802, 0.9827], ["O", 0.6361, 0.1567, 0.578], ["O", 0.7598, 0.6227, 0.7669], ["Sc", 0.802, 0.5706, 0.5922], ["O", 0.3678, 0.8661, 0.4591], ["Er", 0.3945, 0.788, 0.7198], ["Sc", 0.7739, 0.258, 0.5532], ["O", 0.1279, 0.1199, 0.9817], ["O", 0.6663, 0.9402, 0.7836], ["Sc", 0.7464, 0.8185, 0.5551], ["Sc", 0.2825, 0.648, 0.6331], ["O", 0.3852, 0.6387, 0.8662], ["O", 0.1775, 0.73, 0.4888], ["Sc", 0.4532, 0.1033, 0.6649], ["Sc", 0.0387, 0.0072, 0.8163], ["O", 0.8766, 0.8891, 0.9824], ["Sc", 0.9236, 0.3884, 0.9152], ["O", 0.1479, 0.8853, 0.8547], ["O", 0.7709, 0.7895, 0.4878], ["O", 0.1525, 0.6437, 0.8601], ["Sc", 0.5231, 0.7614, 0.8818], ["Sc", 0.2357, 0.9582, 0.6329], ["Er", 0.5815, 0.7335, 0.6324], ["O", 0.4439, 0.5842, 0.657], ["O", 0.0828, 0.1016, 0.7583], ["O", 0.0238, 0.5322, 0.4953], ["O", 0.6348, 0.6253, 0.9801], ["Sc", 0.2857, 0.0028, 0.8751], ["O", 0.1561, 0.4006, 0.7919], ["O", 0.5234, 0.0111, 0.4962], ["O", 0.0826, 0.9074, 0.6813], ["Sc", 0.535, 0.4315, 0.6487], ["Sc", 0.9693, 0.0349, 0.7122], ["O", 0.8548, 0.967, 0.5762], ["O", 0.6259, 0.6521, 0.8427], ["Sc", 0.2493, 0.5128, 0.8927], ["O", 0.5388, 0.2369, 0.944], ["O", 0.1151, 0.6404, 0.777], ["O", 0.9008, 0.6399, 0.8456], ["Sc", 0.5134, 0.0395, 0.5598], ["O", 0.5954, 0.797, 0.6991], ["Sc", 0.0023, 0.2818, 0.6172], ["O", 0.4646, 0.4617, 0.489], ["Sc", 0.5711, 0.502, 0.5397], ["Sc", 0.7782, 0.558, 0.7083], ["Sc", 0.2666, 0.7524, 0.8217], ["O", 0.7134, 0.0446, 0.9596], ["O", 0.6485, 0.3899, 0.7061], ["O", 0.7296, 0.2118, 0.4923], ["O", 0.9616, 0.2122, 0.5571], ["O", 0.3803, 0.663, 0.7763], ["O", 0.9802, 0.9494, 0.4874], ["Sc", 0.0399, 0.5434, 0.6684], ["Sc", 0.2897, 0.2822, 0.8114], ["O", 0.2969, 0.234, 0.745], ["Sc", 0.8098, 0.252, 0.8179], ["O", 0.4983, 0.8012, 0.9489], ["O", 0.3575, 0.8139, 0.6407], ["O", 0.1937, 0.2973, 0.6114], ["O", 0.4788, 0.4042, 0.5844], ["Sc", 0.7792, 0.2683, 0.6903], ["O", 0.2671, 0.2807, 0.5047], ["O", 0.2531, 0.5364, 0.5739], ["O", 0.6214, 0.6163, 0.4586], ["O", 0.9013, 0.4086, 0.7935], ["O", 0.783, 0.7487, 0.6163], ["O", 0.0204, 0.7382, 0.9454], ["O", 0.9532, 0.8899, 0.7654], ["O", 0.9425, 0.2304, 0.9479], ["O", 0.8258, 0.4833, 0.9574], ["Sc", 0.5323, 0.2672, 0.8685], ["O", 0.1225, 0.1228, 0.4644], ["O", 0.4569, 0.9939, 0.7232], ["O", 0.3803, 0.386, 0.8607], ["O", 0.8248, 0.9673, 0.675], ["O", 0.6129, 0.3949, 0.8125], ["O", 0.972, 0.4722, 0.6053], ["O", 0.9276, 0.7001, 0.5524], ["Er", 0.8103, 0.041, 0.8937], ["O", 0.6329, 0.9204, 0.882], ["Sc", 0.6533, 0.9597, 0.7192], ["Sc", 0.305, 0.3635, 0.5638], ["Er", 0.9766, 0.7406, 0.4852], ["Sc", 0.0391, 0.519, 0.825], ["O", 0.3825, 0.0561, 0.6052], ["Sc", 0.2341, 0.2646, 0.6768], ["Sc", 0.4749, 0.5362, 0.8197], ["O", 0.156, 0.4234, 0.7003], ["O", 0.237, 0.8673, 0.7606], ["O", 0.6899, 0.5454, 0.6438], ["O", 0.6299, 0.6631, 0.5614], ["O", 0.4061, 0.8812, 0.8446], ["O", 0.3931, 0.4334, 0.7719], ["O", 0.8749, 0.3731, 0.4564], ["Er", 0.0234, 0.3079, 0.7459], ["Sc", 0.077, 0.5762, 0.5624], ["O", 0.301, 0.9894, 0.9454], ["Sc", 0.552, 0.0172, 0.8304], ["Sc", 0.0183, 0.7585, 0.8818], ["O", 0.9031, 0.8947, 0.8582], ["O", 0.1034, 0.9518, 0.5891], ["O", 0.0351, 0.2004, 0.6772]]}, "structure_after_r2scan": {"lattice_angstrom": [[10.88, 0.0, 0.0], [0.0, 10.88, 0.0], [0.0, 0.0, 30.478]], "sites_fractional": [["Si", 0.0243, 0.0192, 0.444], ["Si", 0.2237, 0.23, 0.4578], ["Si", 0.9776, 0.4734, 0.4499], ["Si", 0.2546, 0.77, 0.4475], ["Si", 0.4695, 0.969, 0.4504], ["Si", 0.7693, 0.2659, 0.4469], ["Si", 0.511, 0.5144, 0.4436], ["Si", 0.7115, 0.7256, 0.4451], ["Si", 0.125, 0.3699, 0.4072], ["Si", 0.3706, 0.1266, 0.4093], ["Si", 0.1275, 0.8785, 0.3988], ["Si", 0.3658, 0.6258, 0.4036], ["Si", 0.6234, 0.3708, 0.4025], ["Si", 0.8747, 0.1241, 0.4027], ["Si", 0.6128, 0.8727, 0.4024], ["Si", 0.8721, 0.6235, 0.4035], ["Si", 0.0009, 0.2497, 0.3581], ["Si", 0.2549, 0.0065, 0.3573], ["Si", 0.9978, 0.7497, 0.3575], ["Si", 0.246, 0.4962, 0.3591], ["Si", 0.4956, 0.2458, 0.3592], ["Si", 0.7474, 0.997, 0.3587], ["Si", 0.4935, 0.7463, 0.3568], ["Si", 0.7478, 0.4968, 0.3574], ["Si", 0.125, 0.125, 0.3123], ["Si", 0.375, 0.375, 0.3123], ["Si", 0.125, 0.625, 0.3123], ["Si", 0.375, 0.875, 0.3123], ["Si", 0.625, 0.125, 0.3123], ["Si", 0.875, 0.375, 0.3123], ["Si", 0.625, 0.625, 0.3123], ["Si", 0.875, 0.875, 0.3123], ["Si", 0.0, 0.0, 0.2677], ["Si", 0.25, 0.25, 0.2677], ["Si", 0.0, 0.5, 0.2677], ["Si", 0.25, 0.75, 0.2677], ["Si", 0.5, 0.0, 0.2677], ["Si", 0.75, 0.25, 0.2677], ["Si", 0.5, 0.5, 0.2677], ["Si", 0.75, 0.75, 0.2677], ["Si", 0.125, 0.375, 0.2231], ["Si", 0.375, 0.125, 0.2231], ["Si", 0.125, 0.875, 0.2231], ["Si", 0.375, 0.625, 0.2231], ["Si", 0.625, 0.375, 0.2231], ["Si", 0.875, 0.125, 0.2231], ["Si", 0.625, 0.875, 0.2231], ["Si", 0.875, 0.625, 0.2231], ["Si", 0.0, 0.25, 0.1785], ["Si", 0.25, 0.0, 0.1785], ["Si", 0.0, 0.75, 0.1785], ["Si", 0.25, 0.5, 0.1785], ["Si", 0.5, 0.25, 0.1785], ["Si", 0.75, 0.0, 0.1785], ["Si", 0.5, 0.75, 0.1785], ["Si", 0.75, 0.5, 0.1785], ["Si", 0.125, 0.125, 0.1339], ["Si", 0.375, 0.375, 0.1339], ["Si", 0.125, 0.625, 0.1339], ["Si", 0.375, 0.875, 0.1339], ["Si", 0.625, 0.125, 0.1339], ["Si", 0.875, 0.375, 0.1339], ["Si", 0.625, 0.625, 0.1339], ["Si", 0.875, 0.875, 0.1339], ["Si", 0.0058, 0.9951, 0.0892], ["Si", 0.2498, 0.2501, 0.0869], ["Si", 0.0012, 0.4996, 0.087], ["Si", 0.252, 0.7497, 0.0869], ["Si", 0.4994, 0.0008, 0.0879], ["Si", 0.7495, 0.2519, 0.088], ["Si", 0.5035, 0.4991, 0.0883], ["Si", 0.752, 0.75, 0.0902], ["Si", 0.122, 0.3719, 0.0399], ["Si", 0.3828, 0.1291, 0.0404], ["Si", 0.1308, 0.8754, 0.0399], ["Si", 0.3826, 0.6272, 0.0427], ["Si", 0.6314, 0.3801, 0.0409], ["Si", 0.8796, 0.1234, 0.0471], ["Si", 0.6266, 0.8728, 0.0452], ["Si", 0.8797, 0.6349, 0.0439], ["Si", 0.0158, 0.2147, 0.9973], ["Si", 0.2377, 0.0225, 0.9958], ["Si", 0.9779, 0.779, 0.9959], ["Si", 0.2751, 0.4819, 0.0009], ["Si", 0.4879, 0.2804, 0.9942], ["Si", 0.7718, 0.984, 0.0042], ["Si", 0.5306, 0.7307, 0.9971], ["Si", 0.7413, 0.5302, 0.9994], ["O", 0.0752, 0.4243, 0.8834], ["O", 0.7298, 0.4277, 0.5562], ["O", 0.9206, 0.1321, 0.8451], ["Sc", 0.7322, 0.0467, 0.6244], ["Sc", 0.0727, 0.7715, 0.7343], ["Er", 0.794, 0.7897, 0.8058], ["Sc", 0.75, 0.5149, 0.8275], ["O", 0.4218, 0.2834, 0.6756], ["O", 0.215, 0.1048, 0.8282], ["O", 0.9318, 0.6685, 0.6959], ["Sc", 0.2377, 0.5274, 0.7506], ["Er", 0.5118, 0.0179, 0.9431], ["O", 0.6707, 0.1471, 0.8538], ["Er", 0.9533, 0.8285, 0.6308], ["O", 0.8942, 0.4149, 0.6964], ["O", 0.4378, 0.0962, 0.884], ["O", 0.6066, 0.9063, 0.5949], ["Sc", 0.9966, 0.0321, 0.5472], ["Er", 0.4974, 0.2957, 0.7507], ["O", 0.2612, 0.0763, 0.6833], ["O", 0.0899, 0.6728, 0.6224], ["O", 0.6292, 0.1129, 0.6811], ["O", 0.2137, 0.6577, 0.6995], ["O", 0.4631, 0.181, 0.8075], ["O", 0.8349, 0.1863, 0.7472], ["Sc", 0.2619, 0.0515, 0.7526], ["O", 0.8127, 0.2225, 0.6289], ["O", 0.7949, 0.3712, 0.8706], ["O", 0.2267, 0.5437, 0.9562], ["O", 0.377, 0.3786, 0.9845], ["O", 0.6293, 0.1486, 0.58], ["O", 0.751, 0.6201, 0.769], ["Sc", 0.793, 0.5652, 0.5945], ["O", 0.3623, 0.867, 0.4622], ["Er", 0.3858, 0.785, 0.721], ["Sc", 0.7672, 0.2495, 0.5542], ["O", 0.1287, 0.121, 0.984], ["O", 0.6603, 0.932, 0.786], ["Sc", 0.7419, 0.8125, 0.5568], ["Sc", 0.2748, 0.6465, 0.635], ["O", 0.3775, 0.6357, 0.8677], ["O", 0.1703, 0.7324, 0.489], ["Sc", 0.4459, 0.0998, 0.6671], ["Sc", 0.0308, 0.0057, 0.8183], ["O", 0.875, 0.8876, 0.9846], ["Sc", 0.9185, 0.3868, 0.9173], ["O", 0.1382, 0.8832, 0.8568], ["O", 0.768, 0.7847, 0.4901], ["O", 0.1446, 0.6416, 0.8621], ["Sc", 0.5146, 0.7585, 0.8838], ["Sc", 0.2284, 0.9554, 0.6347], ["Er", 0.5773, 0.7285, 0.6343], ["O", 0.4373, 0.5821, 0.6577], ["O", 0.0741, 0.1007, 0.7605], ["O", 0.016, 0.5333, 0.4973], ["O", 0.6318, 0.6258, 0.9821], ["Sc", 0.277, 0.9999, 0.8778], ["O", 0.1466, 0.3969, 0.7925], ["O", 0.5218, 0.0052, 0.4982], ["O", 0.0756, 0.9033, 0.6827], ["Sc", 0.5274, 0.4286, 0.6499], ["Sc", 0.9637, 0.0314, 0.7134], ["O", 0.8502, 0.9606, 0.579], ["O", 0.6178, 0.6487, 0.8451], ["Sc", 0.2424, 0.5102, 0.8948], ["O", 0.5309, 0.2293, 0.9461], ["O", 0.1109, 0.6395, 0.7795], ["O", 0.8932, 0.6371, 0.8465], ["Sc", 0.5065, 0.0315, 0.5613], ["O", 0.5844, 0.793, 0.7005], ["Sc", 0.9948, 0.2771, 0.6187], ["O", 0.4611, 0.459, 0.4896], ["Sc", 0.5666, 0.4974, 0.5401], ["Sc", 0.7712, 0.5517, 0.7107], ["Sc", 0.2579, 0.7499, 0.8233], ["O", 0.7096, 0.0398, 0.9594], ["O", 0.6398, 0.3852, 0.7088], ["O", 0.7273, 0.2086, 0.4931], ["O", 0.9552, 0.2047, 0.5596], ["O", 0.3738, 0.6616, 0.7778], ["O", 0.9759, 0.9444, 0.4883], ["Sc", 0.0309, 0.5387, 0.6697], ["Sc", 0.2797, 0.2798, 0.8131], ["O", 0.2889, 0.2313, 0.747], ["Sc", 0.8027, 0.2489, 0.8194], ["O", 0.4936, 0.8006, 0.9509], ["O", 0.3491, 0.812, 0.6446], ["O", 0.1875, 0.2946, 0.6136], ["O", 0.4707, 0.4033, 0.5859], ["Sc", 0.7693, 0.2627, 0.6923], ["O", 0.2603, 0.2792, 0.5064], ["O", 0.2427, 0.5342, 0.5769], ["O", 0.6188, 0.6143, 0.4617], ["O", 0.8942, 0.4056, 0.7942], ["O", 0.7777, 0.7435, 0.6194], ["O", 0.0173, 0.7358, 0.9473], ["O", 0.9473, 0.8853, 0.7675], ["O", 0.9438, 0.2344, 0.9512], ["O", 0.8194, 0.4837, 0.9582], ["Sc", 0.5227, 0.2631, 0.8698], ["O", 0.1187, 0.1197, 0.4674], ["O", 0.4493, 0.9901, 0.7264], ["O", 0.3717, 0.3828, 0.8622], ["O", 0.8187, 0.9614, 0.6774], ["O", 0.6037, 0.3917, 0.8145], ["O", 0.9646, 0.4688, 0.6072], ["O", 0.9216, 0.7013, 0.5549], ["Er", 0.7947, 0.033, 0.8929], ["O", 0.62, 0.9217, 0.8842], ["Sc", 0.6442, 0.9533, 0.7214], ["Sc", 0.2974, 0.3622, 0.5647], ["Er", 0.9716, 0.7375, 0.4865], ["Sc", 0.0323, 0.5158, 0.8263], ["O", 0.3771, 0.0515, 0.6078], ["Sc", 0.2265, 0.2619, 0.6785], ["Sc", 0.4676, 0.5347, 0.8213], ["O", 0.1468, 0.4202, 0.7024], ["O", 0.2303, 0.8648, 0.762], ["O", 0.6826, 0.5435, 0.6472], ["O", 0.6268, 0.656, 0.5646], ["O", 0.3961, 0.8783, 0.8467], ["O", 0.3842, 0.4309, 0.7739], ["O", 0.869, 0.3746, 0.46], ["Er", 0.0142, 0.3047, 0.7467], ["Sc", 0.0679, 0.5754, 0.5639], ["O", 0.2996, 0.9878, 0.9479], ["Sc", 0.5411, 0.0136, 0.8309], ["Sc", 0.0095, 0.7553, 0.8838], ["O", 0.8915, 0.8889, 0.8596], ["O", 0.0952, 0.9474, 0.5913], ["O", 0.0304, 0.1962, 0.6794]]}, "definitions": "The barrier for holes is the channel's valence edge less the insulator's, and that for electrons is the insulator's conduction edge less the channel's. By our own rule, the glass's valence edge passes over one filled level for every 20 anions, which in oxides usually puts it 0.2 to 0.7 eV under the highest, and with nitrogen can put it further. Its conduction edge passes over up to as many empty levels that are spread over fewer than ten atoms.", "run_times": ["r²SCAN and HSE06 on the channel's crystal in our DFT code (8 atoms): 26 s on 16 vCPUs (Intel Xeon).", "melt, quench and vibrations of the glass with PET-MAD, 6 runs (100 atoms): 1,855 to 2,934 s each on 4 vCPUs (AMD EPYC).", "r²SCAN relaxation of the glass in our DFT code, 6 runs (100 atoms): 151 to 517 s each on 16 vCPUs (AMD EPYC, Intel Xeon).", "levels of the glass in our DFT code, once with HSE06 and twice with dielectric-dependent PBE0, 6 runs (100 atoms): 275 to 512 s each on 16 vCPUs (AMD EPYC, Intel Xeon).", "melt and quench of the insulator on the channel with PET-MAD, 10 runs (219 atoms): 713 to 1,562 s each on 16 vCPUs (AMD EPYC, Intel Xeon).", "r²SCAN relaxation of the stack in our DFT code, 10 runs (219 atoms): 120 to 293 s each on 16 vCPUs (AMD EPYC, Intel Xeon)."]}